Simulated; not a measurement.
{"formula": "SnTe", "space_group": "Fm-3m", "property": "the electronic and static permittivities, Born charges and optical vibrations at Γ", "method": {"name": "the dielectric response, starting from the crystal as relaxed in HSEsol", "program": "our DFT code", "run_in": "HSEsol", "as_run": ["Our DFT code calculated the response to a field and the vibrations at Γ by perturbation theory in HSEsol, for the relaxed crystal."], "by_quantity": ["birefringence: HSEsol, of the electrons alone, at long wavelengths; in size", "refractive index: HSEsol, of the electrons alone, at long wavelengths"], "in_general": "Perturbation theory gives the electronic permittivity and, except in most magnets, the Born charges. Where it can't take the ground state's functional, another stands in. Harmonic vibrations give the ions' part. Against measurements, r²SCAN's electronic permittivity was typically 5% off (HSE06's 2%), at worst 31% high or 66% low, and the top frequency 3%. Across 120 crystals, r²SCAN's static permittivity was typically 4% off below 20, and 21% above. Our DFT code gives the electrons' response and force constants. A repeat uses VASP. Our own scripts take slopes where runs give only forces or Berry phases, impose symmetry and sum rules, find the modes, and apply Gonze and Lee's formulas."}, "notes": ["Our DFT code calculated the response to a field and the vibrations at Γ by perturbation theory in HSEsol, for the relaxed crystal."], "caution": "Some of these results are doubtful; see the notes after them.", "structure": {"cell": {"a": 6.285}, "sites": [["Sn", "4a", 0, 0, 0], ["Te", "4b", 0.5, 0.5, 0.5]], "relaxed_in": "HSEsol", "starting_structure": "a measured one from the Crystallography Open Database"}, "values": {"electronic_permittivity": 53.01, "static_permittivity": null, "refractive_index": 7.281, "birefringence": 0, "lowest_optical_vibration_at_Γ_in_cm⁻¹": -42, "highest_vibration_at_Γ_without_the_longitudinal_shift_in_cm⁻¹": -42, "highest_vibration_at_Γ_with_the_longitudinal_shift_in_cm⁻¹": 114}, "notes_on_the_results": {"notes": ["Electronic permittivity ε∞, with the ions held: 53.01. Well below the gap and above the vibrations, the mean gives a refractive index of 7.281.", "Born charges in e, as means over directions: Sn +7.77, Te −7.77.", "The static permittivity is too unsure to count as a result. A vibration at Γ is imaginary, at 42i cm⁻¹, so in HSEsol the crystal would distort, unless zero-point motion or heat holds it. The ions' response holds only at a minimum. Moving the atoms along the vibration at 42i cm⁻¹ would lower the space group to I4mm, R3m or Imm2, or further, depending on how its components are combined. From the electrons and the real vibrations alone, the static permittivity would be 53.0.", "Optical vibrations at Γ, without the longitudinal shift, in cm⁻¹: 42i* (×3). Those marked * are infrared-active. With the field that a long polar wave brings, the highest frequency in any direction is 114 cm⁻¹."], "on_the_method": {"caveats": ["The static permittivity is too unsure to count as a result. A vibration at Γ is imaginary, at 42i cm⁻¹, so in HSEsol the crystal would distort, unless zero-point motion or heat holds it."]}}, "run_times": {"this_calculation": ["Our DFT code, HSEsol DFPT Γ-point phonons with their ground state (2 atoms, 9×9×9 k-mesh): 54 s on 32 vCPUs (AMD EPYC).", "Our DFT code, HSEsol single point (2 atoms, 5×5×5 k-mesh): 4 s on 16 vCPUs (Intel Xeon).", "Our DFT code, HSEsol DFPT permittivity and Born charges with their ground state (2 atoms, 5×5×5 k-mesh, 16×16×16 non-uniform k-mesh for the field's response in a reduced basis, 3×3×3 k-mesh for the exact exchange in that response): 2.0 min on 16 vCPUs (Intel Xeon).", "Together these used 62 vCPU-minutes."]}}